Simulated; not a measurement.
{"formula": "BaSc2(P2O7)2", "space_group": "P-1", "property": "band gap", "method": {"name": "HSE06, without phonons or spin–orbit coupling, but for the values that name the coupling", "program": "dft"}, "notes": ["HSE06's band edges were sought on its k-mesh, at points where the ground state's bands lie at or near their edges, and where its own levels pointed to a narrower gap. So a place that symmetry doesn't fix is usually taken from those bands, and is only rough.", "Coordinates of k are in the reciprocal axes of the conventional cell."], "values": {"band_gap_eV": 7.14, "gap_type": "indirect", "valence_top_at": "near k = (−0.12, 0.1, 0.36)", "conduction_bottom_at": "near k = (0.24, −0.56, 0.21)", "least_direct_gap_eV": 7.19, "least_direct_gap_at": "zone-boundary point k = (0, 0.5, −0.5)", "band_gap_with_spin_orbit_eV": 7.14}, "structure": {"cell": {"a": 6.342, "b": 6.43, "c": 8.033, "alpha": 95.86, "beta": 100.59, "gamma": 107.18}, "sites": [["Ba", "1a", 0, 0, 0], ["Sc", "2i", 0.3784, 0.696, 0.228], ["P", "2i", 0.1865, 0.4704, 0.81], ["P", "2i", 0.4735, 0.2475, 0.3323], ["O", "2i", 0.0573, 0.6689, 0.2636], ["O", "2i", 0.2163, 0.6459, 0.9626], ["O", "2i", 0.2729, 0.5994, 0.6624], ["O", "2i", 0.3096, 0.3568, 0.2438], ["O", "2i", 0.3259, 0.3168, 0.8509], ["O", "2i", 0.4288, 0.0275, 0.2185], ["O", "2i", 0.4663, 0.2313, 0.5162]], "relaxed_in": "r²SCAN", "starting_structure": "a guess, made by putting other elements into another crystal's structure, and relaxing or resizing it with learned potentials"}, "ground_state": {"method": "r²SCAN", "program": "dft", "energy_above_hull_meV_per_atom": 0, "band_gap_eV": 5.67, "magnetic_order": "none"}, "notes_on_the_results": {"notes": ["Spin–orbit coupling doesn't change the gap in r²SCAN on this structure, and so is taken not to change HSE06's."], "on_the_method": {"known_error": "In our tests on 19 crystals other than halides to which it gave over 6 eV, HSE06 missed the measured gap, mostly an edge of absorption, by 0.65 eV on average, and was usually too narrow."}}, "run_times": {"this_property": ["HSE06 single point with band energies (21 atoms, 18 k-points, bands at 3 k-points): 3.2 min on 16 vCPUs (Intel Xeon).", "r²SCAN+SOC single point with band energies (21 atoms, 36 k-points, with a search for the band edges): 9.3 min on 16 vCPUs (AMD EPYC).", "Together these used 3.3 vCPU-hours.", "Of these, the runs added for a study of the band edges with spin–orbit coupling used 2.5 vCPU-hours."]}}